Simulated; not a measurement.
{"formula": "Cu5Zn6", "space_group": "Immm", "property": "orbital make-up of the electronic states", "method": {"name": "r²SCAN, with Löwdin's projections of the states", "program": "our DFT code", "known_error": "In our tests on 61 crystals, our DFT code and VASP agreed within 0.05 eV on a centre and 1 point on a share nine times in ten, but another choice of orbitals often changes a share by 10 to 60% of itself, and typically moves a centre by 0.1 eV, or by 0.3 for an early metal's d and 0.7 for a metal's p."}, "notes": ["Our DFT code projects the states on free atoms' orbitals, made orthogonal by Löwdin's method, and our own script averages over energy, so counts and shares are approximate.", "A shell's centre is the mean energy of the middle 80% of its filled states, over all its element's atoms, and its marks are the means around their 10% and 90% points. Its count includes its share of the bonds, so a formally empty shell has one too.", "In our tests against measurement (in arXiv:1505.05245 and arXiv:2007.11150), r²SCAN put the d states of Zn and Cd 1.6 to 3.2 eV too high.", "Energies are from the Fermi level, and states are counted down to −12 eV, or −17 for Zn 3d. A shell may have gaps between its marks, so its centre is a mean and needn't be a level. Weight in a distant band can pull a mark far out, and the centre too.", "Densities of states are of both spins, and are converged to about 5%, except beside narrow peaks and in dips. Those at the Fermi level are averaged over about 0.1 eV, so beside a steep edge they take in its tail."], "caution": "Some of these results are doubtful; see the notes after them.", "structure": {"cell": {"a": 4.019, "b": 6.042, "c": 11.8}, "sites": [["Cu", "2a", 0, 0, 0], ["Cu", "4i", 0, 0, 0.3174], ["Cu", "4j", 0.5, 0, 0.1631], ["Zn", "4h", 0, 0.2223, 0.5], ["Zn", "8l", 0, 0.2714, 0.1544]], "relaxed_in": "r²SCAN", "starting_structure": "a calculated one from the Alexandria database"}, "values": {"filled_shells": {"Cu 3d": {"electrons_per_atom": 9.8, "centre_eV": -3.41, "lower_mark_eV": -4.6, "upper_mark_eV": -2.6}, "Zn 3d": {"electrons_per_atom": 10.0, "centre_eV": -7.64, "lower_mark_eV": -8.1, "upper_mark_eV": -7.0}}, "states_at_the_fermi_level_per_eV_per_atom": 0.29, "mean_states_per_eV_per_atom_in_ranges_from_the_fermi_level": {"−1.5 to 0 eV": 0.3, "−0.3 to 0 eV": 0.3, "0 to 0.3 eV": 0.27, "0 to 1.5 eV": 0.21}, "shares_at_the_fermi_level_percent": {"Cu 3d": 13, "Zn 3d": 1, "the rest": 86}, "states_at_the_fermi_level_per_eV_per_atom_of_its_element": {"Cu 3d": 0.082, "Zn 3d": 0.007}}, "ground_state": {"method": "r²SCAN", "program": "our DFT code", "energy_above_hull_meV_per_atom": 37, "magnetic_order": "none"}, "notes_on_the_results": {"notes": ["Within 1.5 eV of the Fermi level the density of states, per eV and atom and averaged over about 0.1 eV, is highest (0.36) at −1.30 eV. Within 1.5 eV of the Fermi level it is lowest (0.16) at +1.15 eV.", "The rest of the states lies in shells that aren't named, such as most elements' outer s, or in no orbital, as between the atoms. At the Fermi level it is so large that the named shells are a poor description. Most metals' empty p shells aren't projected on, so their neighbours' counts and shares take in part of that weight."]}, "run_times": {"this_property": ["Our DFT code, r²SCAN single point with density of states (11 atoms, 9×9×9 k-mesh, 17×17×17 k-mesh for the density of states): 60 s on 16 vCPUs (AMD EPYC)."]}}